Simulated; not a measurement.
{"formula": "Cs2MgPuBr6", "space_group": "Fm-3m", "property": "effective masses", "method": {"name": "r²SCAN+rVV10 without spin–orbit coupling or phonons, as the bare bands' conductivity masses, averaged over each edge's carriers at 300 K", "program": "The DFT code and BoltzTraP2 26.3.1"}, "notes": ["The distance to the next band is the least at one k-point, among the states within 0.1 eV of the edge.", "The masses are averaged over magnetic domains.", "A density-of-states mass is that of one band with both spins which would hold as many carriers.", "The moments are held in their order, which a real crystal may have lost at 300 K. Another order, even of nearly the same energy, can halve or double a heavy mass.", "In reality an actinide's 5f bands are much changed by spin–orbit coupling and by correlation, which are left out, so the figures for any edge that is made of them are only a rough guide.", "The remaining notes are on the crystal's structure and ground state.", "A partly filled 5f shell has several states in r²SCAN, and a calculation can end in one that is up to 0.1 eV per atom above the lowest, with another gap and another ranking of the magnetic orders. In our tests, r²SCAN put plutonium's dihalides, Pu₂Cl₅ and Pu₂Br₅ 50 to 150 meV per atom below mixtures of the metal and the trihalide. That is doubtful, since a study of the phase diagram of Pu and PuCl₃ found no lower chloride (Los Alamos report LADC-5728).", "r²SCAN puts the filled 5f levels of plutonium too high and the empty ones too low, so the real gap may be much wider than r²SCAN's, as it was by 1.5 to 2 eV in our tests of three dioxides.", "With spin–orbit coupling a gap in r²SCAN+rVV10 is usually too narrow, so it needn't be nearer the real one than the gap without.", "r²SCAN+rVV10 can choose the wrong magnetic order, or give one to a crystal that really has none."], "caution": "Some of these results are doubtful; see the notes after them.", "structure": {"cell": {"a": 11.189}, "sites": [["Cs", "8c", 0.25, 0.25, 0.25], ["Mg", "4a", 0, 0, 0], ["Pu", "4b", 0.5, 0.5, 0.5], ["Br", "24e", 0.237, 0, 0]], "relaxed_in": "r²SCAN+rVV10", "starting_structure": "a calculated one from the Alexandria database"}, "values": {"electron_mass_mₑ": 0.28, "electron_density_of_states_mass_mₑ": 0.17, "effective_density_of_conduction_states_at_300_K_per_cm3": 1.7e+18, "conduction_bottom_at": "Γ", "distance_to_the_next_conduction_band_of_its_spin_eV": 0.4, "distance_to_the_conduction_bottom_of_the_other_spin_eV": 0.31, "hole_mass_mₑ": 26, "hole_density_of_states_mass_mₑ": 12, "effective_density_of_valence_states_at_300_K_per_cm3": 1e+21, "valence_top_at": "L", "distance_to_the_next_valence_band_of_its_spin_eV": 0.0, "distance_to_the_valence_top_of_the_other_spin_eV": "over 3"}, "ground_state": {"method": "r²SCAN+rVV10", "program": "dft", "energy_above_hull_meV_per_atom": 28, "magnetic_order": "ferromagnetic"}, "notes_on_the_results": {"notes": ["Spin–orbit coupling, which is left out, takes much of r²SCAN+rVV10's gap, so the real masses may be far from these, and even several times lighter.", "Holes, whose edge lies at L: 25.8 mₑ in all directions. Their density-of-states mass, that of one band with both spins which would hold as many carriers as all their valleys do, is 11.7 mₑ. At the edge's own wavevector, the next band of its spin lies 0.10 eV lower. Among the states within 0.1 eV of the edge, that vertical distance falls to zero. The other spin's edge lies about 4.42 eV lower.", "The gap of these bands, 0.22 eV, is well under HSE06's, 1.32, so a light band's mass is probably too light.", "The remaining notes are on the crystal's structure and ground state.", "The ground state's moments on plutonium are the spins alone, without the orbital moments that spin–orbit coupling brings. The real moments on plutonium, and their order, may be quite different, or they may vanish."], "on_the_method": {"known_error": "We have no test on magnets or on bands as narrow as its holes', whose masses depend strongly on the functional, and whose real carriers often hop as small polarons."}}, "run_times": {"this_property": ["r²SCAN+rVV10 single point with band energies, 6 runs (10 atoms, 5×5×5 k-mesh, spin-polarised): from 22 s (bands at 27 k-points) to 1.8 min (bands at 320 k-points) on 16 vCPUs (Intel Xeon), summing to 5.2 min.", "BoltzTraP2, band interpolation and Boltzmann transport (10 atoms, 6 bands, 99 irreducible k-points): 10 s on 4 vCPUs (AMD EPYC).", "Together these used 83 vCPU-minutes."]}}